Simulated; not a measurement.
{"formula": "Mg2RuAl3", "space_group": "P6_3/mmc", "property": "electric field gradients and quadrupole couplings", "method": {"name": "r²SCAN", "program": "dft", "known_error": "In our tests on 74 crystals, 83 quadrupole couplings of various elements lay typically 10% from the measured ones, and within 25% four times in five, though small ones can be far off."}, "notes": ["The gradients are for atoms at rest. Vzz is the tensor's principal value of largest size. A coupling is the size of eQVzz/h, for the isotope's tabulated quadrupole moment Q (Stone, IAEA, INDC(NDS)-0833, 2021)."], "caution": "Some of these results are doubtful; see the notes after them.", "values": {"sites": {"Mg": {"Vzz_1e21_V_per_m2": 0.66, "asymmetry": 0.0, "isotope": "25Mg", "quadrupole_coupling_size_MHz": 3.19, "highest_NQR_line_MHz": 0.956}, "Ru": {"Vzz_1e21_V_per_m2": -1.42, "asymmetry": 0.0, "isotope": "101Ru", "quadrupole_coupling_size_MHz": 15.7, "highest_NQR_line_MHz": 4.72}, "Al": {"Vzz_1e21_V_per_m2": 2.82, "asymmetry": 0.57, "Vzz_axis": "at right angles to c", "isotope": "27Al", "quadrupole_coupling_size_MHz": 10.0, "highest_NQR_line_MHz": 2.84}}}, "structure": {"cell": {"a": 5.264, "c": 8.359}, "sites": [["Mg", "4f", "1/3", "2/3", 0.0521], ["Ru", "2a", 0, 0, 0], ["Al", "6h", 0.8359, 0.6718, 0.25]], "relaxed_in": "r²SCAN", "starting_structure": "a calculated one from the Alexandria database"}, "ground_state": {"method": "r²SCAN", "program": "dft", "energy_above_hull_meV_per_atom": 83, "magnetic_order": "none"}, "notes_on_the_results": {"notes": ["By Löwdin's projections, Al's p orbital along the axis of Vzz holds 0.85 electrons, and the two across it 0.90 each on average. These counts move charge from anions to cations, so they compare only between sites with like neighbours, and to about 0.03 electron. In our tests an imbalance of under 0.2 electron followed the gradient poorly.", "At Mg and Ru, a coarser mesh of k-points may change the gradient by up to a quarter, or by 0.04 × 10²¹ V/m² where it is small."]}, "run_times": {"this_property": ["r²SCAN single point with electric field gradients (12 atoms, 1,152 k-points): 7 s on 16 vCPUs (AMD EPYC).", "r²SCAN single point with electric field gradients (12 atoms, 600 k-points): 10 s on 4 vCPUs (AMD EPYC).", "r²SCAN single point (12 atoms, 600 k-points): 17 s on 4 vCPUs (AMD EPYC).", "Together these used 3.7 vCPU-minutes."]}}